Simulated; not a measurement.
{"formula": "Fe3Ga", "space_group": "Pm-3m", "property": "relaxed structure and formation energy", "method": {"name": "r²SCAN", "program": "dft", "known_error": "On magnetic metals in our tests, it missed measured formation enthalpies by 0.08 eV per atom and volumes by 2% on average. Its competing phases and elements may have used one too. Put on one zero, their energies agreed within 0.13 meV per atom in nine of ten, but about one magnetic run in fifty ended in another state."}, "notes": ["A learned potential took the relaxation's first steps, and DFT finished it. No distortion of lower symmetry was looked for, except any that an order of spins or orbitals brings, so the crystal may be unstable against one.", "The hull is built from a list of measured and predicted phases of these elements, in the same method. Most of those were relaxed by a learned potential and then loosely by DFT, which in a few left the potential's cell as it was.", "In our tests the cohesive energies of 22 transition metals missed by 0.4 eV per atom on average, and a compound carries its elements' errors in proportion.", "The states at the Fermi level are averaged over about 0.1 eV.", "The formation energy is relative to ferromagnetic bcc Fe and α-Ga.", "r²SCAN puts the magnetic metals Cr, Fe and Co too low in energy beside many of their compounds, so one that has been made can seem unstable, most of all where that element is among its competing phases. In our tests, the formation energies of CoSb, Co₂P, Zr₂Co, HfCo₂, FeGe, FeSi and Cr₃Si lay about 0.1 to 0.2 eV per atom above measured ones, but those of Pt's alloys with Cr or Fe (CrPt₃, FePt, FePt₃ and Fe₃Pt) lay about as far below.", "r²SCAN can give a metal moments that are too large, or that the real one lacks, and can choose the wrong order."], "caution": "Some of these results are doubtful; see the notes after them.", "structure": {"cell": {"a": 3.642}, "sites": [["Fe", "3c", 0, 0.5, 0.5], ["Ga", "1a", 0, 0, 0]], "relaxed_in": "r²SCAN", "before_relaxation": {"source": "a measured one from the Crystallography Open Database", "space_group": "Pm-3m", "cell": {"a": 3.679}, "sites": [["Fe", "3c", 0, 0.5, 0.5], ["Ga", "1a", 0, 0, 0]]}}, "values": {"formation_energy_eV_per_atom": -0.126, "energy_above_hull_meV_per_atom": 0, "cohesive_energy_eV_per_atom": 4.33, "band_gap_eV": 0.0, "states_at_fermi_level_per_eV_per_atom": 0.39, "unenhanced_sommerfeld_coefficient_mJ_per_K2_per_mol_of_atoms": 0.92, "density_g_per_cm3": 8.16, "volume_Å3_per_atom": 12.07, "magnetic_order": "ferromagnetic", "kind_of_order_is_decided_in_this_method": true, "net_moment_μB_per_formula_unit": 7.27, "dimensions_of_bonding": 3, "is_polar": false, "nearest_neighbours_Å": {"Fe–Fe": 2.57, "Fe–Ga": 2.57}, "neighbours": {"Fe": "8 Fe at 2.57 Å and 4 Ga at 2.57 Å [cuboctahedron]", "Ga": "12 Fe at 2.57 Å [cuboctahedron]"}, "shortest_distances_of_other_pairs_Å": {"Ga–Ga": 3.64}, "lowest_mixture_of_other_formulas": [{"formula": "Fe7Ga3", "space_group": "C2/m", "share_of_atoms": 0.625, "formation_energy_eV_per_atom": -0.106, "structure_is_from": "OQMD"}, {"formula": "Fe5Ga", "space_group": "C2/m", "share_of_atoms": 0.375, "formation_energy_eV_per_atom": -0.09, "structure_is_by_analogy": true}], "energy_above_that_mixture_meV_per_atom": -26}, "measured": ["Measured at an unlisted temperature: a = 3.679 Å (Metallurgical Transactions A: Physical Metallurgy and Materials Science 15, 173, 1984; COD 1525358). The relaxed volume is 3.0% smaller.", "Measured: volume 12.67 Å³/atom (diffraction).", "Measured: volume 12.45 Å³/atom (diffraction)."], "notes_on_the_results": {"notes": ["Another structure of this formula, one from the Materials Project in space group Fm-3m, lies 65 meV per atom above the crystal.", "Not all of this formula's structures in our list were calculated, and another may lie nearer to the crystal in energy than the one that is 65 meV per atom higher.", "The relaxed crystal is itself among the listed phases, one from the Materials Project, and the Materials Project or the COD lists a sample in its space group."]}, "run_times": {"relaxation_and_ground_state": ["The learned potential PET-OMat, first guess at the structure, which DFT may not use (4 atoms): 8 s on 4 vCPUs (Intel Xeon).", "r²SCAN single point, 11 runs: from 4 s (4 atoms, 256 k-points, spin-polarised) to 29 s (8 atoms, 512 k-points, spin-polarised, light settings) on 4 vCPUs, summing to 2.6 min.", "r²SCAN relaxation, 5 runs (spin-polarised): from 15 s (8 atoms, 384 k-points, 2 steps) to 68 s (8 atoms, 384 k-points, 8 steps) on 4 vCPUs, summing to 2.9 min.", "r²SCAN single point with band energies (4 atoms, 4,394 k-points, bands at 176 k-points, spin-polarised): 17 s on 4 vCPUs (Intel Xeon Platinum 8488C).", "Together these used 24 vCPU-minutes."]}}